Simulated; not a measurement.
{"formula": "La2Ni3PdSb4", "space_group": "P-4m2", "property": "relaxed structure and formation energy", "method": {"name": "r²SCAN", "program": "dft", "known_error": "On compounds other than oxides and halides in our tests, it missed measured formation enthalpies by 0.06 eV per atom and volumes by 1.6% on average. Its competing phases and elements may have used any of our builds. Put on one zero, their energies agreed within 0.13 meV per atom in nine of ten, but about one magnetic run in fifty ended in another state."}, "notes": ["A learned potential took the relaxation's first steps, and DFT finished it. No distortion of lower symmetry was looked for, except any that an order of spins or orbitals brings, so the crystal may be unstable against one.", "The values with spin–orbit coupling rest on a further run, with no atom moved. All the others leave it out.", "The hull is built from a list of measured and predicted phases of these elements, in the same method. Most of those were relaxed by a learned potential and then loosely by DFT, which in a few left the potential's cell as it was.", "In our tests the cohesive energies of 22 transition metals missed by 0.4 eV per atom on average, and a compound carries its elements' errors in proportion.", "The states at the Fermi level are averaged over about 0.1 eV.", "A label such as Ni1 counts that element's sites, in the structure's order.", "Our list of phases has no other structure of this formula, so none was compared."], "values": {"formation_energy_eV_per_atom": -0.799, "energy_above_hull_meV_per_atom": 11, "cohesive_energy_eV_per_atom": 4.41, "band_gap_eV": 0.0, "states_at_fermi_level_per_eV_per_atom": 0.39, "unenhanced_sommerfeld_coefficient_mJ_per_K2_per_mol_of_atoms": 0.91, "density_g_per_cm3": 8.33, "volume_Å3_per_atom": 20.88, "magnetic_order": "none", "formation_energy_with_spin_orbit_eV_per_atom": -0.796, "band_gap_with_spin_orbit_eV": 0.0, "states_at_fermi_level_with_spin_orbit_per_eV_per_atom": 0.39, "dimensions_of_bonding": 3, "is_polar": false, "nearest_neighbours_Å": {"Ni–Sb": 2.52, "Pd–Sb": 2.65, "La–Ni": 3.35}, "neighbours": {"La": "7 Ni (2 at 3.35, 4 at 3.52 and 1 at 3.72 Å), 2 Pd at 3.35 Å and 8 Sb (4 at 3.41 and 4 at 3.43 Å) [1 more Sb at 3.80 Å]", "Ni1": "4 Sb at 2.65 Å, 4 Pd at 3.22 Å and 4 La at 3.35 Å", "Ni2": "5 Sb (1 at 2.52 and 4 at 2.56 Å) and 5 La (4 at 3.52 and 1 at 3.72 Å)", "Pd": "4 Sb at 2.65 Å, 4 Ni at 3.22 Å and 4 La at 3.35 Å", "Sb1 and Sb2": "4 Ni at 2.56 Å, 4 Sb at 3.22 Å and 4 La at 3.43 Å", "Sb3": "3 Ni (1 at 2.52 and 2 at 2.65 Å), 2 Pd at 2.65 Å and 4 La at 3.41 Å [1 more La at 3.80 Å]"}, "shortest_distances_of_other_pairs_Å": {"Ni–Ni": 3.97}, "lowest_mixture_of_other_formulas": [{"formula": "LaNi2Sb2", "space_group": "P4/nmm", "share_of_atoms": 0.5, "formation_energy_eV_per_atom": -0.742, "structure_is_by_analogy": true}, {"formula": "LaNiPdSb2", "space_group": "P4/nmm", "share_of_atoms": 0.5, "formation_energy_eV_per_atom": -0.879, "structure_is_from": "OQMD"}], "energy_above_that_mixture_meV_per_atom": 11}, "structure": {"cell": {"a": 4.561, "c": 10.041}, "sites": [["La", "2g", 0, 0.5, 0.2446], ["Ni", "1a", 0, 0, 0], ["Ni", "2g", 0, 0.5, 0.6152], ["Pd", "1b", 0.5, 0.5, 0], ["Sb", "1c", 0.5, 0.5, 0.5], ["Sb", "1d", 0, 0, 0.5], ["Sb", "2g", 0, 0.5, 0.8661]], "relaxed_in": "r²SCAN", "before_relaxation": {"source": "a calculated one from the Alexandria database", "space_group": "P-4m2", "cell": {"a": 4.579, "c": 10.109}, "sites": [["La", "2g", 0, 0.5, 0.2447], ["Ni", "1a", 0, 0, 0], ["Ni", "2g", 0, 0.5, 0.6167], ["Pd", "1b", 0.5, 0.5, 0], ["Sb", "1c", 0.5, 0.5, 0.5], ["Sb", "1d", 0, 0, 0.5], ["Sb", "2g", 0, 0.5, 0.8661]]}}, "notes_on_the_results": {"notes": ["The formation energy is relative to double hcp La, ferromagnetic fcc Ni, fcc Pd (ferromagnetic in r²SCAN, unlike the real metal; the moments lower that metal by about 10 meV per Pd atom) and rhombohedral Sb.", "No lower state came from starting with parallel or opposed spins."]}, "run_times": {"relaxation_and_ground_state": ["The learned potential PET-OMat, first guess at the structure, which DFT may not use (10 atoms): 8 s on 4 vCPUs (AMD EPYC).", "r²SCAN single point, 9 runs (10 atoms): from 14 s (192 k-points, light settings) to 40 s (432 k-points) on 4 vCPUs (AMD EPYC), summing to 4.1 min.", "r²SCAN single point, 3 runs (20 atoms, spin-polarised, light settings): from 25 s (98 k-points) to 36 s (128 k-points) on 16 vCPUs (AMD EPYC), summing to 87 s.", "r²SCAN relaxation, 2 runs (10 atoms): 12 s (192 k-points, 5 steps) and 18 s (432 k-points, 4 steps) on 16 vCPUs (AMD EPYC).", "r²SCAN single point with band energies (10 atoms, 216 k-points, bands at 121 k-points): 14 s on 16 vCPUs (AMD EPYC).", "r²SCAN single point with density of states (10 atoms, 147 k-points, 1,176-point k-mesh for the density of states): 15 s on 16 vCPUs (AMD EPYC).", "r²SCAN+SOC single point with density of states (10 atoms, 147 k-points, 1,176-point k-mesh for the density of states): 44 s on 16 vCPUs (AMD EPYC).", "Together these used 68 vCPU-minutes."]}}